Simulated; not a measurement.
{"formula": "NaBiHgF6", "space_group": "P3", "property": "spin–orbit splittings at the band edges", "method": {"name": "r²SCAN with spin–orbit coupling", "program": "dft", "known_error": "In our tests on 11 semiconductors with no atom heavier than tellurium, r²SCAN's split-off energies were typically 5% under the measured ones (in Carrier and Wei, arXiv:cond-mat/0403409), while its gaps are usually too narrow, and its spin splittings have had only one test against measurement (Sakano et al., arXiv:1205.3005)."}, "notes": ["The bands, and so the gap, were made self-consistent with spin–orbit coupling, with no atom moved.", "The ground state's gap with the coupling is from another run, whose band edges were sought in another way."], "caution": "The crystal's structure or ground state is in some doubt; see the notes after the results.", "structure": {"cell": {"a": 6.052, "c": 3.697}, "sites": [["Na", "1a", 0, 0, 0], ["Bi", "1b", "1/3", "2/3", 0.307], ["Hg", "1c", "2/3", "1/3", 0.7861], ["F", "3d", 0.0869, 0.393, 0.7943], ["F", "3d", 0.3765, 0.3016, 0.2894]], "relaxed_in": "r²SCAN", "starting_structure": "a calculated one, made by putting other elements into a structure from the Materials Project or the Crystallography Open Database and relaxing it with the learned potential PET-OMat"}, "values": {"r²SCAN_gap_without_the_coupling_eV": 3.62, "r²SCAN_gap_with_the_coupling_eV": 3.57, "valence_top_at": "A", "conduction_bottom_at": "K", "valence_spin_splitting_meV": 0, "valence_spin_splitting_coefficient_α_eV_Å": "under 0.05", "conduction_spin_splitting_meV": 240}, "ground_state": {"method": "r²SCAN", "program": "dft", "energy_above_hull_meV_per_atom": 0, "magnetic_order": "none"}, "notes_on_the_results": {"notes": ["Without the coupling, neither edge is a threefold level that lies clear of the other bands, so no split-off energy is given.", "Spins at the valence edge: the band's two branches lie within 1 meV of each other. Near A they have no splitting that is linear in k, or one with a coefficient under 0.05 eV Å. The fit gives about 0.006, which is too small to be resolved here.", "Spins at the conduction edge: the band's two branches lie 241 meV apart, with their spins along [0 0 1]. The edge is a valley away from the k-points at which time reversal makes them meet, so it has no linear coefficient.", "The remaining notes are on the crystal's structure and ground state.", "Spin–orbit coupling narrows the gap in r²SCAN little, if at all. In our tests on such compounds of Pb, Bi or Po, that gap was typically 20 to 30% narrower than HSE06's, which may itself be too wide."]}, "run_times": {"this_property": ["r²SCAN+SOC single point with band energies (9 atoms, 72 k-points, with a search for the band edges over many further k-points): 16 s on 16 vCPUs (AMD EPYC)."]}}